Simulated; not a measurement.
{"formula": "MnScO3", "space_group": "P6_3cm", "property": "lattice thermal conductivity", "of": {"temperature_K": 600}, "method": {"name": "the phonons' Boltzmann equation with three-phonon, four-phonon and isotope scattering but none by spins, and wave-like tunnelling between branches, on forces from r²SCAN+U", "program": "The DFT code, phono3py 4.13 and FourPhonon 1.3, with our own scripts for the force constants", "known_error": "In our test of r²SCAN near 300 K on 7 crystals with such strongly damped phonons, it was typically a factor of 1.4 from the measured value, and mostly too low. None of those was a metal or a magnet, or held hydrogen."}, "notes": ["The crystal is taken as perfectly ordered, and any mixing of its elements on one kind of site, as in a solid solution, would usually lower the conductivity, and greatly if their masses differ widely.", "The conductivity is a mean over directions, for the perfect lattice as it is at 0 K, whether or not that survives to this temperature.", "The force constants were fitted to the forces in 48 randomly displaced supercells, with Born charges found by perturbation theory with PBEsol+U, on the crystal as relaxed in that, with a U of 3.9 eV on Mn.", "The strongest bonds set the cubic forces' share, which says little of a loosely held atom.", "The carriers' medians are weighted by the heat that each mode carries, and that of the free path needn't be the product of the other two. These medians follow whichever modes still carry the heat, so more scattering can raise them.", "Branches are counted from the lowest at each wavevector.", "The phonons' mesh has 147 wavevectors, and a listed mode's share of the heat is that of all its equivalent wavevectors together. The modes nearest Γ also stand for the longer waves that the mesh misses, so their shares, and those of the lowest frequencies, depend on the mesh.", "Tunnelling between branches is in the conductivity, and is left out of the shares of the heat and of the medians.", "The grains' walls are taken to scatter every phonon. The values by axis within one grain have the bulk crystal's tunnelling.", "An element's sites are numbered in the order in which the structure lists them.", "The heat capacity and the diffusivity too are the vibrations' alone.", "Wavevectors q are in the reciprocal axes of the conventional cell.", "The remaining notes are on the crystal's structure and ground state.", "In our tests on oxides, the gap in r²SCAN with a U missed measured ones by 0.5 eV on average, and was about as often too wide as too narrow.", "r²SCAN+U can choose the wrong magnetic order, or give one to a crystal that really has none."], "caution": "Some of these results are doubtful; see the notes after them.", "values": {"conductivity_W_per_m_K": 4.6, "conductivity_by_axis_W_per_m_K": {"a": 3.8, "b": 3.8, "c": 6.2}, "isotopically_pure_conductivity_W_per_m_K": 4.6, "conductivity_in_100_nm_grains_W_per_m_K": 3.8, "conductivity_by_axis_within_one_100_nm_grain_W_per_m_K": {"a": 3.2, "b": 3.2, "c": 5.0}, "frequency_below_which_heat_is_carried_in_100_nm_grains_cm-1": {"50%": 99, "90%": 266}, "percent_of_heat_by_the_lowest_three_branches_in_100_nm_grains": 58, "lattice_thermal_diffusivity_mm2_per_s": 1.3, "isochoric_heat_capacity_MJ_per_m3_K": 3.48, "heat_carriers": {"median_free_path_nm": 21, "median_speed_km_per_s": 4.4, "median_lifetime_ps": 3.2, "percent_of_heat_capacity_that_carries_half_the_heat": 0.54}, "frequency_below_which_heat_is_carried_cm-1": {"50%": 89, "90%": 228}, "percent_of_heat_by_frequency_cm-1": {"0 to 50": 22, "50 to 100": 37, "100 to 150": 19, "150 to 200": 8, "200 to 250": 4, "250 to 300": 3, "300 to 350": 1, "350 to 400": 1, "over 400": 5}, "percent_of_heat_by_branch": {"1": 21, "2": 27, "3": 17, "4": 3, "5": 9, "6": 1, "7 to 90": 23}, "modes_that_carry_the_most_heat": [{"branch": 2, "at": "q = (1/7, 0, 0)", "equivalent_wavevectors": 6, "frequency_cm-1": 46, "speed_km_per_s": 4.8, "lifetime_ps": 18, "percent_of_heat": 10.2}, {"branch": 5, "at": "q = (1/7, 0, 1/3)", "equivalent_wavevectors": 12, "frequency_cm-1": 116, "speed_km_per_s": 7.9, "lifetime_ps": 2.7, "percent_of_heat": 7.9}, {"branch": 3, "at": "q = (1/7, 0, 0)", "equivalent_wavevectors": 6, "frequency_cm-1": 69, "speed_km_per_s": 7.1, "lifetime_ps": 5.4, "percent_of_heat": 6.7}, {"branch": 1, "at": "q = (1/7, 0, 1/3)", "equivalent_wavevectors": 12, "frequency_cm-1": 57, "speed_km_per_s": 4.4, "lifetime_ps": 6.9, "percent_of_heat": 6.2}, {"branch": 1, "at": "q = (0, 0, 1/3)", "equivalent_wavevectors": 2, "frequency_cm-1": 48, "speed_km_per_s": 4.8, "lifetime_ps": 18, "percent_of_heat": 4.4}, {"branch": 2, "at": "q = (0, 0, 1/3)", "equivalent_wavevectors": 2, "frequency_cm-1": 48, "speed_km_per_s": 4.8, "lifetime_ps": 18, "percent_of_heat": 4.4}, {"branch": 2, "at": "q = (1/7, 0, 1/3)", "equivalent_wavevectors": 12, "frequency_cm-1": 60, "speed_km_per_s": 4.2, "lifetime_ps": 5.0, "percent_of_heat": 4.0}, {"branch": 3, "at": "q = (0, 0, 1/3)", "equivalent_wavevectors": 2, "frequency_cm-1": 91, "speed_km_per_s": 8.8, "lifetime_ps": 4.2, "percent_of_heat": 3.4}], "heat_capacity_weighted_anharmonic_linewidth_percent_of_frequency": 4.4, "cubic_forces_at_classical_thermal_displacements_percent_of_harmonic": 22, "four_phonon_percent_of_heat_carrying_phonons_scattering": 7, "tunnelling_percent_of_conductivity": 22}, "structure": {"cell": {"a": 5.838, "c": 11.18}, "sites": [["Mn", "6c", 0.3331, 0, 0], ["Sc", "2a", 0, 0, 0.2247], ["Sc", "4b", "1/3", "2/3", 0.2703], ["O", "2a", 0, 0, 0.0319], ["O", "4b", "1/3", "2/3", 0.4736], ["O", "6c", 0.3017, 0, 0.832], ["O", "6c", 0.366, 0, 0.1671]], "relaxed_in": "r²SCAN+U (U = 1.7 eV on Mn)", "starting_structure": "a calculated one from the Materials Project"}, "ground_state": {"method": "r²SCAN+U", "program": "dft", "energy_above_hull_meV_per_atom": 0, "magnetic_order": "ferrimagnetic"}, "notes_on_the_results": {"notes": ["The forces are those of the ferrimagnetic state that was calculated, at 0 K. Its spins or orbitals then have less symmetry than the crystal, so the fit averages the force constants over their domains, and misses the harmonic forces by 1.0%. Heat that the spins carry is left out, and so is their scattering of phonons. That scattering would lower the lattice's part, above all where the spins are disordered. In our test at 300 K, MnF₂, MnO and MnTe, and NiO and Fe₂O₃ with a U, came out at 0.7 to 1.4 times their measured conductivities, but Cr₂O₃ at 3.4 times.", "The conductivity would be 6% higher without four-phonon scattering, and unchanged in the relaxation-time approximation.", "Our own correction for the longest sound waves, which phono3py's mesh samples poorly, gives 16% of the conductivity.", "Tunnelling isn't calculated again for the mean values without four-phonon scattering, with one isotope of each element and in grains, but is held at 1.0 W/(m K).", "By the fitted force constants, the lowest optical mode at Γ is 122 cm⁻¹, moving the atoms mostly perpendicular to c, with 53% of its kinetic energy on Sc (37% on Sc2 and 17% on Sc1), 25% on O (13% on O3) and 22% on Mn; and the lowest mode of the waves that double the cell, at A, is 72 cm⁻¹, moving the atoms mostly perpendicular to c, with 35% of its kinetic energy on Mn, 34% on Sc (23% on Sc2 and 11% on Sc1) and 31% on O (11% on O3 and 10% on O4).", "At 600 K its phonons are strongly damped. Heat then also shifts their frequencies, which is left out, and can change the value by a third or more.", "A separate calculation of its harmonic spectrum, by frozen waves, found no imaginary mode at its own wavevectors."]}, "run_times": {"this_property": ["Drawing of randomly displaced supercells: 3 s on 4 vCPUs (AMD EPYC).", "r²SCAN+U single point, 52 runs (spin-polarised): from 44 s (90 atoms, 2×2×2 k-mesh) to 6.2 min (150 atoms, 8 k-points) on 16 vCPUs, summing to 96 min.", "PBEsol+U single point, 2 runs (30 atoms, 32 k-points, spin-polarised): 36 to 37 s each on 4 vCPUs (AMD EPYC).", "PBEsol+U single point (30 atoms, 120 k-points, spin-polarised): 34 s on 16 vCPUs (AMD EPYC).", "PBEsol+U search for the lowest filling of the orbitals (30 atoms, 12 k-points, spin-polarised, light settings): 52 s on 4 vCPUs (AMD EPYC).", "PBEsol+U relaxation (30 atoms, 32 k-points, spin-polarised, 5 steps): 22 s on 16 vCPUs (AMD EPYC).", "PBEsol+U single point with band energies, 2 runs (30 atoms, 120 k-points, spin-polarised): 27 s (bands at 4 k-points) and 52 s (bands at 56 k-points) on 16 vCPUs (AMD EPYC).", "PBEsol+U DFPT permittivity and Born charges with their ground state (30 atoms, 81 k-points, 160-point k-mesh for the field's response in a reduced basis, spin-polarised): 5.6 min on 32 vCPUs (AMD EPYC).", "phono3py and FourPhonon, phonon Boltzmann transport with three-phonon scattering and randomly sampled four-phonon processes, after a fit of force constants to given forces (30 atoms, 147 three-phonon q-points): 5.8 min on 16 vCPUs (AMD EPYC).", "Together these used 31 vCPU-hours."]}}